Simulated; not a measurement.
{"formula": "CaHfAu4", "space_group": "P4/mmm", "property": "electric field gradients and quadrupole couplings", "method": {"name": "r²SCAN", "program": "dft", "known_error": "These runs use's own PAW data, which differ from the ground state's."}, "notes": ["The gradients are for atoms at rest. Vzz is the tensor's principal value of largest size. A coupling is the size of eQVzz/h, for the isotope's tabulated quadrupole moment Q (Stone, IAEA, INDC(NDS)-0833, 2021). A site's number counts its element's sites in the structure's order.", "Spin–orbit coupling is left out, which can move the gradients at and beside Hf and Au. In our tests it moved some heavy elements' by next to nothing, and Bi's in Bi₂Se₃ by over half."], "caution": "Some of these results are doubtful; see the notes after them.", "values": {"sites": {"Ca": {"Vzz_1e21_V_per_m2": 0.13, "asymmetry": 0.0, "isotope": "43Ca", "quadrupole_coupling_size_MHz": 0.126, "highest_NQR_line_MHz": 0.027}, "Hf": {"Vzz_1e21_V_per_m2": -4.7, "asymmetry": 0.0, "isotope": "177Hf", "quadrupole_coupling_size_MHz": 383, "highest_NQR_line_MHz": 82.1}, "Au1": {"Vzz_1e21_V_per_m2": -6.93, "asymmetry": 0.0, "Vzz_axis": "along c (along its bonds to Au and Ca)", "isotope": "197Au", "quadrupole_coupling_size_MHz": 91.7, "highest_NQR_line_MHz": 45.9}, "Au2": {"Vzz_1e21_V_per_m2": -10.9, "asymmetry": 0.0, "Vzz_axis": "along c (along its bonds to Au and Hf)", "isotope": "197Au", "quadrupole_coupling_size_MHz": 144, "highest_NQR_line_MHz": 71.8}}}, "structure": {"cell": {"a": 3.621, "c": 8.943}, "sites": [["Ca", "1a", 0, 0, 0], ["Hf", "1d", 0.5, 0.5, 0.5], ["Au", "2g", 0, 0, 0.3425], ["Au", "2h", 0.5, 0.5, 0.177]], "relaxed_in": "r²SCAN", "starting_structure": "a calculated one from the Alexandria database"}, "ground_state": {"method": "r²SCAN", "program": "dft", "energy_above_hull_meV_per_atom": 50, "magnetic_order": "none"}, "notes_on_the_results": {"notes": ["By Löwdin's projections in the DFT code, Au1's d orbitals hold 9.59 electrons, and dxy + dx²−y² − (dxz + dyz)/2 − dz² is −0.02, with z along the axis of Vzz; Au2's d orbitals hold 9.68 electrons, and dxy + dx²−y² − (dxz + dyz)/2 − dz² is +0.05, with z along the axis of Vzz. These counts move charge from anions to cations, so they compare only between sites with like neighbours, and to about 0.03 electron. A positive imbalance makes Vzz more positive, but uneven p orbitals, which aren't counted, often outweigh it.", "The gradient at Au1 and Au2 is less sure than the known error says. Those of linear gold(I) were 11 to 38% too small, and those of square-planar gold(III) up to 1.9 mm/s off, most of all where the measured one is near zero.", "At Ca and Hf, a coarser mesh of k-points may change the gradient by up to a quarter, or by 0.04 × 10²¹ V/m² where it is small."]}, "run_times": {"this_property": ["r²SCAN single point with electric field gradients (6 atoms, 3,380 k-points): 2.1 min on 4 vCPUs (Intel Xeon).", "r²SCAN single point with electric field gradients on a coarser k-mesh as a check (6 atoms, 1,568 k-points): 70 s on 4 vCPUs (Intel Xeon).", "r²SCAN single point (6 atoms, 726 k-points): 23 s on 4 vCPUs (AMD EPYC).", "Together these used 15 vCPU-minutes."]}}